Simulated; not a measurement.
{"formula": "KLiScBr5", "space_group": "C2/c", "property": "effective masses", "method": {"name": "r²SCAN+rVV10 without spin–orbit coupling or phonons, as the bare bands' conductivity masses, averaged over each edge's carriers at 300 K", "program": "The DFT code and BoltzTraP2 26.3.1", "known_error": "In our tests against HSE06 with spin–orbit coupling, r²SCAN's mean masses were 8% off for the electrons of 12 semiconductors and 13% off for the holes of nine, which were mostly too light."}, "notes": ["A carrier's mass is the harmonic mean over directions.", "The distance to the next band is the least at one k-point, among the states within 0.1 eV of the edge.", "Coordinates of k are in the reciprocal axes of the conventional cell.", "The remaining notes are on the crystal's structure and ground state.", "The gap of a halide in r²SCAN+rVV10 is typically 25 to 35% too narrow, by our tests."], "caution": "Some of these results are doubtful; see the notes after them.", "structure": {"cell": {"a": 8.703, "b": 12.08, "c": 9.862, "beta": 110.4}, "sites": [["K", "4e", 0, 0.3571, 0.25], ["Li", "4e", 0, 0.6871, 0.25], ["Sc", "4a", 0, 0, 0], ["Br", "4e", 0, 0.0828, 0.25], ["Br", "8f", 0.1172, 0.1944, 0.6075], ["Br", "8f", 0.196, 0.4302, 0.9501]], "relaxed_in": "r²SCAN+rVV10", "starting_structure": "a calculated one from the Alexandria database"}, "values": {"electron_mass_mₑ": 3.0, "electron_masses_by_direction_mₑ": {"at 3° from c": 1.2, "at 3° from the normal to the bc plane": 8.3, "along b": 32}, "electron_density_of_states_mass_mₑ": 4.2, "effective_density_of_conduction_states_at_300_K_per_cm3": 2.1e+20, "conduction_bottom_at": "near k = (0, 0.2, 0)", "distance_to_the_next_conduction_band_eV": 0.06, "hole_mass_mₑ": 3.0, "hole_masses_by_direction_mₑ": {"at 13° from a": 2.4, "along b": 3.2, "at 13° from the normal to the ab plane": 3.6}, "hole_density_of_states_mass_mₑ": 3.8, "effective_density_of_valence_states_at_300_K_per_cm3": 1.9e+20, "valence_top_at": "near k = (0, 0.2, 0)", "distance_to_the_next_valence_band_eV": 0.0}, "ground_state": {"method": "r²SCAN+rVV10", "program": "dft", "energy_above_hull_meV_per_atom": 38, "magnetic_order": "none"}, "notes_on_the_results": {"notes": ["With spin–orbit coupling the conduction bottom is at Γ, so the electrons' masses may differ from these.", "With spin–orbit coupling the valence top is at Γ, so the holes' masses may differ from these."]}, "run_times": {"this_property": ["r²SCAN+rVV10 single point with band energies, 6 runs (16 atoms, 3×3×3 k-mesh): from 10 s (bands at 39 k-points) to 44 s (bands at 320 k-points) on 16 vCPUs (Intel Xeon), summing to 2.0 min.", "r²SCAN+rVV10 single point with band energies (16 atoms, 3×3×3 k-mesh, bands at 1 k-point): 17 s on 4 vCPUs (Intel Xeon).", "BoltzTraP2, band interpolation and Boltzmann transport (16 atoms, 14 bands, 548 irreducible k-points): 23 s on 4 vCPUs (AMD EPYC).", "Together these used 35 vCPU-minutes."]}}